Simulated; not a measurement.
{"formula": "BaSrPt2", "space_group": "P-6m2", "property": "relaxed structure and formation energy", "method": {"name": "r²SCAN", "program": "our DFT code", "known_error": "On alloys and other crystals with few anions or none in our tests, it missed measured formation enthalpies by 0.05 eV per atom and volumes by 1.5% on average. Its competing phases and elements may have used any of our builds. Put on one zero, their energies agreed within 0.13 meV per atom in nine of ten, but about one magnetic run in fifty ended in another state."}, "notes": ["A learned potential took the relaxation's first steps, and DFT finished it. No distortion of lower symmetry was looked for, except any that an order of spins or orbitals brings, so the crystal may be unstable against one.", "The hull is built from a list of measured and predicted phases of these elements, in the same method. Most of those were relaxed by a learned potential and then loosely by DFT, which in a few left the potential's cell as it was.", "In our tests the cohesive energies of 22 transition metals missed by 0.4 eV per atom on average, and a compound carries its elements' errors in proportion.", "The states at the Fermi level are averaged over about 0.1 eV.", "The formation energy is relative to bcc Ba, fcc Sr (ferromagnetic in r²SCAN, unlike the real metal; the moments lower that metal by about 8 meV per Sr atom) and fcc Pt.", "Our list of phases has no other structure of this formula, so none was compared."], "structure": {"cell": {"a": 4.965, "c": 5.442}, "sites": [["Ba", "1a", 0, 0, 0], ["Sr", "1d", "1/3", "2/3", 0.5], ["Pt", "2i", "2/3", "1/3", 0.2519]], "relaxed_in": "r²SCAN", "before_relaxation": {"source": "a calculated one from the Open Quantum Materials Database", "space_group": "P-6m2", "cell": {"a": 4.957, "c": 5.485}, "sites": [["Ba", "1a", 0, 0, 0], ["Sr", "1d", "1/3", "2/3", 0.5], ["Pt", "2i", "2/3", "1/3", 0.2532]]}}, "values": {"formation_energy_eV_per_atom": -0.881, "energy_above_hull_meV_per_atom": 16, "cohesive_energy_eV_per_atom": 4.68, "band_gap_eV": 0.0, "states_at_fermi_level_per_eV_per_atom": 0.23, "unenhanced_sommerfeld_coefficient_mJ_per_K2_per_mol_of_atoms": 0.53, "density_g_per_cm3": 8.79, "volume_Å3_per_atom": 29.05, "magnetic_order": "none", "formation_energy_with_spin_orbit_eV_per_atom": -0.827, "band_gap_with_spin_orbit_eV": 0.0, "states_at_fermi_level_with_spin_orbit_per_eV_per_atom": null, "dimensions_of_bonding": 3, "is_polar": false, "nearest_neighbours_Å": {"Pt–Pt": 2.7, "Sr–Pt": 3.17, "Ba–Pt": 3.18}, "neighbours": {"Ba": "6 Pt at 3.18 Å and 6 Sr at 3.95 Å", "Sr": "6 Pt at 3.17 Å and 6 Ba at 3.95 Å", "Pt": "2 Pt at 2.70 and 2.74 Å (180° apart), 3 Sr at 3.17 Å and 3 Ba at 3.18 Å"}, "lowest_mixture_of_other_formulas": [{"formula": "BaPt", "space_group": "P6_3/mmc", "share_of_atoms": 0.5, "formation_energy_eV_per_atom": -0.893, "structure_is_from": "the Materials Project"}, {"formula": "SrPt", "space_group": "P6_3/mmc", "share_of_atoms": 0.5, "formation_energy_eV_per_atom": -0.902, "structure_is_by_analogy": true}], "energy_above_that_mixture_meV_per_atom": 16}, "notes_on_the_results": {"notes": ["The values with spin–orbit coupling rest on a further run, with no atom moved. All the others leave it out. In our tests on six compounds, our DFT code and VASP differed by 0.01 eV per atom on average in the coupling's effect on the formation energy. The states vary steeply with energy near the Fermi level, so their average can be far from the density at that level itself.", "The relaxed crystal is itself among the listed phases, one from OQMD.", "No lower state came from starting with parallel spins.", "It has no gap, as the valence and conduction bands overlap, by at least 0.33 eV.", "With spin–orbit coupling it has no gap, as the valence and conduction bands overlap by at least 0.35 eV. Without it there is none, as they overlap by at least 0.33 eV. The two overlaps come from different k-points, so a change in them needn't all be the coupling's."]}, "run_times": {"relaxation_and_ground_state": ["The learned potential PET-MAD, first guess at the structure, which DFT may not use (4 atoms): 17 s on 4 vCPUs (AMD EPYC).", "Our DFT code, r²SCAN single point, 4 runs (4 atoms): from 5 s (7×7×7 k-mesh, light settings) to 9 s (7×7×7 k-mesh, spin-polarised, light settings) on 4 vCPUs (AMD EPYC), summing to 27 s.", "Our DFT code, r²SCAN relaxation, 2 runs (4 atoms): 9 s (6×6×6 k-mesh, 4 steps) and 10 s (448 k-points, 3 steps) on 4 vCPUs (AMD EPYC).", "Our DFT code, r²SCAN relaxation (4 atoms, 2,352 k-points, 5 steps): 14 s on 16 vCPUs (AMD EPYC).", "Our DFT code, r²SCAN single point with band energies, 3 runs (4 atoms, 448 k-points): from 7 s (bands at 6 k-points) to 13 s (bands at 44 k-points) on 4 vCPUs (AMD EPYC), summing to 32 s.", "Our DFT code, r²SCAN single point with band energies (4 atoms, 448 k-points, bands at 503 k-points): 9 s on 16 vCPUs (AMD EPYC).", "Our DFT code, r²SCAN single point with density of states (4 atoms, 1,584 k-points): 22 s on 4 vCPUs (AMD EPYC).", "Our DFT code, r²SCAN+SOC single point with density of states (4 atoms, 1,584 k-points): 17 s on 16 vCPUs (AMD EPYC).", "Our DFT code, r²SCAN+SOC single point with band energies (4 atoms, 1,584 k-points, bands at 12 k-points): 12 s on 16 vCPUs (AMD EPYC).", "Together these used 22 vCPU-minutes."]}}